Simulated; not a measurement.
{"formula": "Sc3RhPt3", "space_group": "R-3", "property": "electric field gradients and quadrupole couplings", "method": {"name": "r²SCAN", "program": "dft", "known_error": "These runs use's own PAW data, which differ from the ground state's."}, "notes": ["The gradients are for atoms at rest. Vzz is the tensor's principal value of largest size. A coupling is the size of eQVzz/h, for the isotope's tabulated quadrupole moment Q (Stone, IAEA, INDC(NDS)-0833, 2021). A site's number counts its element's sites in the structure's order.", "Spin–orbit coupling is left out, which can move the gradients at and beside Pt. In our tests it moved some heavy elements' by next to nothing, and Bi's in Bi₂Se₃ by over half.", "We haven't compared a gradient at Pt with measurement, so the known error doesn't cover it."], "caution": "Some of these results are doubtful; see the notes after them.", "values": {"sites": {"Sc": {"Vzz_1e21_V_per_m2": -1.95, "asymmetry": 0.49, "isotope": "45Sc", "quadrupole_coupling_size_MHz": 10.4, "highest_NQR_line_MHz": 2.17}, "Rh1": {"Vzz_1e21_V_per_m2": -13.2, "asymmetry": 0.0}, "Rh2": {"Vzz_1e21_V_per_m2": -9.17, "asymmetry": 0.0}, "Pt": {"Vzz_1e21_V_per_m2": 10.7, "asymmetry": 0.27, "Vzz_axis": "at 55° to its shortest bond (to Sc)"}}}, "structure": {"cell": {"a": 12.232, "c": 5.555}, "sites": [["Sc", "18f", 0.0389, 0.2116, 0.2308], ["Rh", "3a", 0, 0, 0], ["Rh", "3b", 0, 0, 0.5], ["Pt", "18f", 0.0444, 0.2566, 0.7164]], "relaxed_in": "r²SCAN", "starting_structure": "a calculated one, made by putting other elements into a structure from the Materials Project or the Crystallography Open Database and relaxing it with the learned potential PET-OMat"}, "ground_state": {"method": "r²SCAN", "program": "dft", "energy_above_hull_meV_per_atom": 16, "magnetic_order": "none"}, "notes_on_the_results": {"notes": ["By Löwdin's projections in the DFT code, Pt's d orbitals hold 9.08 electrons, and dxy + dx²−y² − (dxz + dyz)/2 − dz² is 0.00, with z along the axis of Vzz. These counts move charge from anions to cations, so they compare only between sites with like neighbours, and to about 0.03 electron. A positive imbalance makes Vzz more positive, but uneven p orbitals, which aren't counted, often outweigh it.", "The gradient at Pt is what is left of large parts that cancel.", "At Sc, Rh1 and Rh2, a coarser mesh of k-points may change the gradient by up to a quarter, or by 0.04 × 10²¹ V/m² where it is small."]}, "run_times": {"this_property": ["r²SCAN single point with electric field gradients (14 atoms, 896 k-points): 1.9 min on 4 vCPUs (Intel Xeon).", "r²SCAN single point with electric field gradients on a coarser k-mesh as a check (14 atoms, 490 k-points): 64 s on 4 vCPUs (Intel Xeon).", "r²SCAN single point (14 atoms, 490 k-points): 19 s on 16 vCPUs (AMD EPYC).", "Together these used 17 vCPU-minutes."]}}